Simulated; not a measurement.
{"formula": "C22H24O16Pr2", "space_group": "P-1", "property": "one free layer's structure and bands, and the energy to peel it off the crystal", "method": {"name": "r²SCAN+rVV10, with HSE06 for the gap that is marked so", "program": "our DFT code", "known_error": "In our tests its exfoliation energies lay within the wide scatter of measurements for three crystals and 35% under the one measurement for a fourth, the gaps of 11 monolayers were on average a fifth narrower than tunnelling spectra give on a substrate (which itself narrows them), and the ionisation energies of three dichalcogenides were within 0.15 eV of the usual values on a substrate, so that with the narrow gaps their affinities came out 0.4 to 0.6 eV too large, while wide-gap BN's ionisation energy was 1.5 eV too small. Those tests were all without HSE06."}, "notes": ["The layers touch through hydrogen atoms and may be held by hydrogen bonds, which hold none of the crystals in our tests.", "Here k is in the reciprocal vectors of the layer's cell.", "The band edges leave out the 4f levels of Pr, which may really lie in the gap and set the ionisation energy or the affinity.", "The layer's values leave out spin–orbit coupling.", "The shortest contact between the crystal's layers is H–O.", "The layer was relaxed with about 14 Å of vacuum between its images, keeping its symmetry, and wasn't tested for distortions or unstable vibrations. Its cell is converged to about 0.3% by its stress, with any steps made between relaxations in fixed cells.", "The space group and the ground state are the bulk crystal's, as are the sizes of the errors in the later notes, though their warnings about the method hold for the layer too.", "The remaining notes are on the crystal's structure and ground state.", "Pr is calculated as trivalent, with its 4f electrons held in the core, so their moment and levels are left out. Its PAW file is pslibrary's, regenerated with an added f projector that was set by agreement with VASP.", "Pr's filled 4f level can really lie above the anions' bands, and narrow the gap greatly.", "The gap in r²SCAN+rVV10 is usually too narrow, unless a real 4f level lies inside it."], "caution": "Some of these results are doubtful; see the notes after them.", "values": {"exfoliation_energy_meV_per_Å2": 23.5, "exfoliation_energy_meV_per_atom": 26, "layer_band_gap_eV": 3.88, "layer_gap_is_direct": null, "layer_least_direct_gap_eV": 3.9, "layer_least_direct_gap_at": "k = (0.5, −0.5)", "layer_band_gap_hse06_eV": 5.02, "layer_ionisation_energy_eV": 6.45, "layer_electron_affinity_eV": 2.57, "layer_magnetic_order_without_4f_moments": "none", "layer_thickness_between_outermost_nuclei_Å": 12.35, "layer_strain_when_freed_percent": {"least": -0.7, "greatest": 0.9}, "layer_spacing_in_the_crystal_Å": 9.28, "shortest_contact_between_layers_Å": 1.65}, "structure": {"free_layer": {"layer_group_in_its_standard_setting": "p-1", "cell": {"a": 6.965, "b": 10.598, "gamma": 108.49}, "columns": ["element", "x", "y", "height_Å"], "atoms": [["Pr", 0.7019, 0.9058, -0.769], ["Pr", 0.2981, 0.0942, 0.769], ["H", 0.2537, 0.3281, -6.174], ["H", 0.3555, 0.5728, -5.786], ["H", 0.2615, 0.1768, -4.303], ["H", 0.5136, 0.9243, -3.407], ["H", 0.8875, 0.0184, -3.309], ["H", 0.4702, 0.0449, -2.607], ["H", 0.088, 0.0382, -2.48], ["H", 0.48, 0.5129, -1.696], ["H", 0.9539, 0.6602, -1.503], ["H", 0.2094, 0.6587, -1.487], ["H", 0.0806, 0.4114, -0.9], ["H", 0.8281, 0.4148, -0.884], ["H", 0.1719, 0.5852, 0.884], ["H", 0.9194, 0.5886, 0.9], ["H", 0.7906, 0.3413, 1.487], ["H", 0.0461, 0.3398, 1.503], ["H", 0.52, 0.4871, 1.696], ["H", 0.912, 0.9618, 2.48], ["H", 0.5298, 0.9551, 2.607], ["H", 0.1125, 0.9816, 3.309], ["H", 0.4864, 0.0757, 3.407], ["H", 0.7385, 0.8232, 4.303], ["H", 0.6445, 0.4272, 5.786], ["H", 0.7463, 0.6719, 6.174], ["C", 0.3024, 0.3685, -5.191], ["C", 0.3602, 0.5053, -4.983], ["C", 0.3059, 0.2833, -4.141], ["C", 0.4271, 0.5576, -3.725], ["C", 0.4927, 0.7039, -3.443], ["C", 0.3674, 0.3355, -2.871], ["C", 0.4303, 0.4724, -2.677], ["C", 0.3626, 0.2504, -1.689], ["C", 0.088, 0.6735, -0.881], ["C", 0.1559, 0.8133, -0.354], ["C", 0.9632, 0.4287, -0.268], ["C", 0.0368, 0.5713, 0.268], ["C", 0.8441, 0.1867, 0.354], ["C", 0.912, 0.3265, 0.881], ["C", 0.6374, 0.7496, 1.689], ["C", 0.5697, 0.5276, 2.677], ["C", 0.6326, 0.6645, 2.871], ["C", 0.5073, 0.2961, 3.443], ["C", 0.5729, 0.4424, 3.725], ["C", 0.6941, 0.7167, 4.141], ["C", 0.6398, 0.4947, 4.983], ["C", 0.6976, 0.6315, 5.191], ["O", 0.4526, 0.7825, -4.236], ["O", 0.5702, 0.9997, -2.762], ["O", 0.9511, 0.9768, -2.664], ["O", 0.5852, 0.7372, -2.331], ["O", 0.3093, 0.1228, -1.82], ["O", 0.4054, 0.3028, -0.559], ["O", 0.3421, 0.8747, -0.138], ["O", 0.0273, 0.8715, -0.075], ["O", 0.9727, 0.1285, 0.075], ["O", 0.6579, 0.1253, 0.138], ["O", 0.5946, 0.6972, 0.559], ["O", 0.6907, 0.8772, 1.82], ["O", 0.4148, 0.2628, 2.331], ["O", 0.0489, 0.0232, 2.664], ["O", 0.4298, 0.0003, 2.762], ["O", 0.5474, 0.2175, 4.236]], "relaxed_in": "r²SCAN+rVV10"}, "bulk_crystal": {"cell": {"a": 6.961, "b": 9.905, "c": 10.715, "alpha": 97.22, "beta": 110.5, "gamma": 105.23}, "sites": [["Pr", "2i", 0.2544, 0.4106, 0.0721], ["H", "2i", 0.0371, 0.6658, 0.6965], ["H", "2i", 0.1075, 0.8637, 0.01], ["H", "2i", 0.0336, 0.8644, 0.2906], ["H", "2i", 0.107, 0.3975, 0.5696], ["H", "2i", 0.1452, 0.5868, 0.4386], ["H", "2i", 0.2224, 0.7709, 0.1054], ["H", "2i", 0.1866, 0.831, 0.5276], ["H", "2i", 0.2919, 0.658, 0.6991], ["H", "2i", 0.2438, 0.1193, 0.9252], ["H", "2i", 0.431, 0.2384, 0.9079], ["H", "2i", 0.3621, 0.3194, 0.4451], ["H", "2i", 0.4138, 0.0417, 0.7229], ["C", "2i", 0.0145, 0.4721, 0.5649], ["C", "2i", 0.1053, 0.1249, 0.2148], ["C", "2i", 0.1345, 0.5956, 0.6961], ["C", "2i", 0.1365, 0.9563, 0.3768], ["C", "2i", 0.1737, 0.5367, 0.8221], ["C", "2i", 0.1878, 0.0941, 0.3532], ["C", "2i", 0.2224, 0.9381, 0.5094], ["C", "2i", 0.3205, 0.2123, 0.463], ["C", "2i", 0.3511, 0.0565, 0.6195], ["C", "2i", 0.3982, 0.1948, 0.5963], ["C", "2i", 0.4736, 0.6738, 0.2909], ["O", "2i", 0.075, 0.9523, 0.8774], ["O", "2i", 0.0363, 0.5157, 0.8764], ["O", "2i", 0.0884, 0.7939, 0.0667], ["O", "2i", 0.2264, 0.2376, 0.2016], ["O", "2i", 0.3505, 0.2176, 0.966], ["O", "2i", 0.3425, 0.5016, 0.8727], ["O", "2i", 0.4042, 0.6854, 0.1658], ["O", "2i", 0.4363, 0.5519, 0.3169]], "relaxed_in": "r²SCAN+rVV10", "starting_structure": "a measured one from the Crystallography Open Database"}}, "ground_state": {"method": "r²SCAN+rVV10", "program": "our DFT code", "energy_above_hull_meV_per_atom": 113, "magnetic_order_without_4f_moments": "none"}, "notes_on_the_results": {"notes": ["The layer changes its shape when it's freed, with atoms moving by up to 0.6 Å.", "The crystal's layers may have a better stacking, from which peeling would take more, but the search for it didn't settle.", "The layer's gap comes out indirect, with its valence top at Γ and its conduction bottom at k = (0.5, −0.5), but by under 0.1 eV, too little for the method to settle.", "In HSE06, by our DFT code, at the same positions and without spin–orbit coupling, the layer's gap is 5.02 eV, direct or nearly so. The crystal's gap in HSE06 is 4.59 eV.", "The remaining notes are on the crystal's structure and ground state.", "The crystal's relaxation moved far from the starting structure."]}, "run_times": {"this_property": ["Our DFT code, r²SCAN+rVV10 single point, 18 runs (64 atoms): from 11 s (36 k-points) to 26 s (12 k-points, cell with vacuum) on 16 vCPUs (AMD EPYC), summing to 5.8 min.", "Our DFT code, r²SCAN+rVV10 relaxation in a fixed cell, 6 runs (64 atoms, 12 k-points, cell with vacuum): from 53 s (8 steps) to 86 s (16 steps) on 16 vCPUs (AMD EPYC), summing to 6.6 min.", "Our DFT code, r²SCAN+rVV10 single point with band energies, 2 runs (64 atoms, 12 k-points, cell with vacuum): 80 s (bands at 60 k-points) and 1.7 min (bands at 56 k-points) on 16 vCPUs (AMD EPYC).", "Our DFT code, HSE06 single point with band energies, 2 runs (64 atoms): 3.2 min (12 k-points, bands at 2 k-points) and 14 min (6 k-points, bands at 1 k-point, cell with vacuum) on 32 vCPUs.", "Together these used 13 vCPU-hours."]}}